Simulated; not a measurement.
{"formula": "Eu6RuO12", "space_group": "R-3", "property": "electric field gradients and quadrupole couplings", "method": {"name": "r²SCAN", "program": "dft", "known_error": "In our tests on 74 crystals, none a known magnet or with a U, 83 quadrupole couplings lay typically 10% from the measured ones, but small ones can be far off, and in four salts with nearly degenerate d orbitals Fe's Mössbauer splittings were mostly 1.6 to 3 times too large."}, "notes": ["The gradients are for atoms at rest. Vzz is the tensor's principal value of largest size. A coupling is the size of eQVzz/h, for the isotope's tabulated quadrupole moment Q (Stone, IAEA, INDC(NDS)-0833, 2021). A site's number counts its element's sites in the structure's order.", "Spin–orbit coupling is left out, which can move the gradients at and beside Eu. In our tests it moved some heavy elements' by next to nothing, and Bi's in Bi₂Se₃ by over half.", "The gradients are those of the magnetic state, whose order, uneven filling of the orbitals or slight distortion can give a site a gradient or an asymmetry that the structure's symmetry forbids. Where it makes a site's atoms differ, the largest is given. An NQR line leaves out the hyperfine field of that order, which would split it.", "The remaining notes are on the crystal's structure and ground state.", "r²SCAN can make the volume of a compound of divalent Eu 5% too small. It also binds trivalent Eu too weakly, by about 0.6 eV for each Eu atom beyond its usual error, in our test against measurement.", "r²SCAN can give a metal moments that are too large, or that the real one lacks, and can choose the wrong order."], "caution": "Some of these results are doubtful; see the notes after them.", "values": {"sites": {"Eu": {"Vzz_1e21_V_per_m2": null}, "Ru": {"Vzz_1e21_V_per_m2": 4.47, "asymmetry": 0.0, "isotope": "101Ru", "quadrupole_coupling_size_MHz": 49.7, "highest_NQR_line_MHz": 14.9}, "O1": {"Vzz_1e21_V_per_m2": 0.49, "asymmetry": 0.6, "Vzz_axis": "at 58° to its shortest bond (to Eu)", "isotope": "17O", "quadrupole_coupling_size_MHz": 0.304, "highest_NQR_line_MHz": 0.086}, "O2": {"Vzz_1e21_V_per_m2": 5.61, "asymmetry": 0.19, "Vzz_axis": "towards a neighbouring Ru", "isotope": "17O", "quadrupole_coupling_size_MHz": 3.47, "highest_NQR_line_MHz": 1.03}}}, "structure": {"cell": {"a": 9.867, "c": 9.506}, "sites": [["Eu", "18f", 0.0494, 0.2587, 0.6528], ["Ru", "3a", 0, 0, 0], ["O", "18f", 0.0343, 0.2259, 0.4026], ["O", "18f", 0.0443, 0.1881, 0.8926]], "relaxed_in": "r²SCAN", "starting_structure": "a guess, made by putting other elements into another crystal's structure, and relaxing or resizing it with learned potentials"}, "ground_state": {"method": "r²SCAN", "program": "dft", "energy_above_hull_meV_per_atom": 0, "magnetic_order": "ferromagnetic", "kind_of_order_is_decided_in_this_method": false}, "notes_on_the_results": {"notes": ["In 10²¹ V/m², Vzz comes out as −9.23 (asymmetry 0.90) at Eu. That isn't given as a value, since the f shell isn't half full, and this calculation can't be relied on for which of its orbitals are filled.", "By Löwdin's projections, O1's p orbital along the axis of Vzz holds 1.61 electrons, and the two across it 1.62 each on average; O2's p orbital along the axis of Vzz holds 1.54 electrons, and the two across it 1.68 each on average. These counts move charge from anions to cations, so they compare only between sites with like neighbours, and to about 0.03 electron. In our tests an imbalance of under 0.2 electron followed the gradient poorly.", "At Ru, a coarser mesh of k-points may change the gradient by up to a quarter, or by 0.04 × 10²¹ V/m² where it is small.", "Where the asymmetry is near 1, Vzz's sign and axis say little.", "The remaining notes are on the crystal's structure and ground state.", "Its Eu has a moment of about 6 μB, which marks it as trivalent, or nearly so. The real trivalent ion has no moment in its ground state, since its orbital moment, which is left out here, cancels its spin. r²SCAN also puts its one empty majority-spin 4f level at or just above the Fermi level, which closes any real gap or makes it far too narrow.", "The magnetic order is undecided, since the lowest states are too close to rank with confidence.", "r²SCAN puts europium's filled 4f states too high, which often closes a gap, and then makes its magnetic order unreliable. In that functional the crystal's electrons nearly fill whole bands, so the real one may well be a semiconductor.", "The ground state leaves out spin–orbit coupling, which is strong on Ru, and can change or remove the moments, and with them the order and any gap."]}, "run_times": {"this_property": ["r²SCAN single point with electric field gradients, 2 runs (19 atoms, spin-polarised): 1.9 min (325 k-points) and 3.1 min (800 k-points) on 16 vCPUs.", "r²SCAN single point (19 atoms, 325 k-points, spin-polarised): 2.5 min on 16 vCPUs (Intel Xeon).", "Together these used 2.0 vCPU-hours."]}}